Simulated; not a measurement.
{"series": "Ions by the loss of NMe2 from In(NMe2)2X, in the gas", "what_changes": "the ligand X", "about": "These values are gathered from the members' own records, and the series may have further members that aren't given here. A pair of members is compared in the methods that have both. The methods disagree on it if two put it in opposite orders, each by more than any stated margin, and it's otherwise too close to tell if one is within that margin. Signs are counted likewise. A percentage is null where the mean size is within the margin. Agreement between methods doesn't show that they're right.", "quantities": [{"quantity": "the threshold at 0 K of dissociative attachment, with the electron on what is lost, in eV", "methods_and_checks": ["A threshold is the least energy that an electron has to bring for the parts at rest, with no barrier or resonance calculated, and a negative one means that the step gives out energy. Single points in PySCF, in a triple-zeta basis with diffuse functions (quadruple zeta for CCSD(T)), on ωB97X-D3(BJ) structures, with a shared spin–orbit shift and, unless the value is vertical, zero-point energy. A member may never have been made. Each ion has the lowest form that any start reached. Other isomers weren't searched for, and may lie lower. Thresholds of attachment aren't checked against measurements."], "members": [{"member": "e⁻ + InH(NMe2)2 → InH(NMe2) + NMe2⁻ (X = H)", "ωB97M-V": 2.04, "PBE0-D3(BJ)": 1.93, "r²SCAN-D4": 1.78, "B2GP-PLYP-D3(BJ)": 2.05, "CCSD(T)": 2.08}, {"member": "e⁻ + InMe(NMe2)2 → InMe(NMe2) + NMe2⁻ (X = Me)", "ωB97M-V": 2.03, "PBE0-D3(BJ)": 1.92, "r²SCAN-D4": 1.76, "B2GP-PLYP-D3(BJ)": 2.03}, {"member": "e⁻ + InCl(NMe2)2 → InCl(NMe2) + NMe2⁻ (X = Cl)", "ωB97M-V": 1.74, "PBE0-D3(BJ)": 1.6, "r²SCAN-D4": 1.44, "B2GP-PLYP-D3(BJ)": 1.74}, {"member": "e⁻ + In(NMe2)3 → In(NMe2)2 + NMe2⁻ (X = NMe2, dimethylamido)", "ωB97M-V": 1.9, "PBE0-D3(BJ)": 1.74, "r²SCAN-D4": 1.49, "B2GP-PLYP-D3(BJ)": 1.88}], "agreement": {"margin": 0.05, "all methods": {"on_each_member's_sign": {"agree": 4, "disagree": 0}, "on_each_pair's_order": {"agree": 4, "disagree": 0, "too_close_to_tell": 2}}, "PBE0-D3(BJ) against ωB97M-V": {"on_each_member's_sign": {"agree": 4, "disagree": 0}, "on_each_pair's_order": {"agree": 5, "disagree": 0, "too_close_to_tell": 1}, "mean_difference": -0.13, "mean_absolute_difference_as_percent_of_the_mean_size": 6.7, "mean_absolute_difference_in_changes_between_members_as_percent_of_their_mean_size": 17.5}, "r²SCAN-D4 against ωB97M-V": {"on_each_member's_sign": {"agree": 4, "disagree": 0}, "on_each_pair's_order": {"agree": 4, "disagree": 0, "too_close_to_tell": 2}, "mean_difference": -0.31, "mean_absolute_difference_as_percent_of_the_mean_size": 16.1, "mean_absolute_difference_in_changes_between_members_as_percent_of_their_mean_size": 46.6}, "B2GP-PLYP-D3(BJ) against ωB97M-V": {"on_each_member's_sign": {"agree": 4, "disagree": 0}, "on_each_pair's_order": {"agree": 5, "disagree": 0, "too_close_to_tell": 1}, "mean_difference": -0.0025, "mean_absolute_difference_as_percent_of_the_mean_size": 0.4, "mean_absolute_difference_in_changes_between_members_as_percent_of_their_mean_size": 8.7}}}, {"quantity": "the threshold at 0 K of dissociative ionisation, in eV", "methods_and_checks": ["A threshold is the least energy that an electron has to bring for the parts at rest, with no barrier or resonance calculated, and a negative one means that the step gives out energy. Single points in PySCF, in a triple-zeta basis with diffuse functions (quadruple zeta for CCSD(T)), on ωB97X-D3(BJ) structures, with a shared spin–orbit shift and, unless the value is vertical, zero-point energy. A member may never have been made. Each ion has the lowest form that any start reached. Other isomers weren't searched for, and may lie lower. The check that follows covers only the members that are marked as within it. On 16 measured thresholds of dissociative ionisation (of halomethanes, three hydrides and three carbonyls), ωB97M-V is off by a mean of 0.25 eV (2.1%), which passes the limit of 3% that was set beforehand, as do its trends."], "members": [{"member": "e⁻ + InH(NMe2)2 → InH(NMe2)⁺ + NMe2 + 2 e⁻ (X = H)", "ωB97M-V": 8.96, "PBE0-D3(BJ)": 8.81, "r²SCAN-D4": 8.75, "B2GP-PLYP-D3(BJ)": 8.94, "CCSD(T)": 9.07}, {"member": "e⁻ + InMe(NMe2)2 → InMe(NMe2)⁺ + NMe2 + 2 e⁻ (X = Me)", "ωB97M-V": 8.6, "PBE0-D3(BJ)": 8.42, "r²SCAN-D4": 8.35, "B2GP-PLYP-D3(BJ)": 8.56}, {"member": "e⁻ + InCl(NMe2)2 → InCl(NMe2)⁺ (as loosely held pieces) + NMe2 + 2 e⁻ (X = Cl)", "note": "InCl(NMe2)⁺ has 1 stretched or broken In–N bond (5.54 Å), 1 stretched or broken C–H bond (1.95 Å) and 1 new N–H contact at a bonding distance (1.04 Å). Without the long bonds, its pieces are InCl (Hirshfeld charge +0.18) and C2H6N (Hirshfeld charge +0.81). So this value isn't comparable with an intact ion's.", "ωB97M-V": 7.53, "PBE0-D3(BJ)": 7.44, "r²SCAN-D4": 7.43, "B2GP-PLYP-D3(BJ)": 7.48}, {"member": "e⁻ + In(NMe2)3 → In(NMe2)2⁺ + NMe2 + 2 e⁻ (X = NMe2, dimethylamido)", "note": "The methods disagree on the spin of In(NMe2)2⁺: the triplet is lower in r²SCAN-D4, by up to 0.07 eV. The relaxed In(NMe2)2⁺ is taken as the singlet in every method.", "ωB97M-V": 8.74, "PBE0-D3(BJ)": 8.54, "r²SCAN-D4": 8.44, "B2GP-PLYP-D3(BJ)": 8.67}], "agreement": {"margin": 0.05, "all methods": {"on_each_member's_sign": {"agree": 4, "disagree": 0}, "on_each_pair's_order": {"agree": 6, "disagree": 0}}, "PBE0-D3(BJ) against ωB97M-V": {"on_each_member's_sign": {"agree": 4, "disagree": 0}, "on_each_pair's_order": {"agree": 6, "disagree": 0}, "mean_difference": -0.155, "mean_absolute_difference_as_percent_of_the_mean_size": 1.8, "mean_absolute_difference_in_changes_between_members_as_percent_of_their_mean_size": 8.1}, "r²SCAN-D4 against ωB97M-V": {"on_each_member's_sign": {"agree": 4, "disagree": 0}, "on_each_pair's_order": {"agree": 6, "disagree": 0}, "mean_difference": -0.215, "mean_absolute_difference_as_percent_of_the_mean_size": 2.5, "mean_absolute_difference_in_changes_between_members_as_percent_of_their_mean_size": 14.4}, "B2GP-PLYP-D3(BJ) against ωB97M-V": {"on_each_member's_sign": {"agree": 4, "disagree": 0}, "on_each_pair's_order": {"agree": 6, "disagree": 0}, "mean_difference": -0.045, "mean_absolute_difference_as_percent_of_the_mean_size": 0.5, "mean_absolute_difference_in_changes_between_members_as_percent_of_their_mean_size": 3.6}}}, {"quantity": "the threshold at 0 K of dissociative attachment, with the electron on what remains, in eV", "methods_and_checks": ["A threshold is the least energy that an electron has to bring for the parts at rest, with no barrier or resonance calculated, and a negative one means that the step gives out energy. Single points in PySCF, in a triple-zeta basis with diffuse functions (quadruple zeta for CCSD(T)), on ωB97X-D3(BJ) structures, with a shared spin–orbit shift and, unless the value is vertical, zero-point energy. A member may never have been made. Each ion has the lowest form that any start reached. Other isomers weren't searched for, and may lie lower. Thresholds of attachment aren't checked against measurements."], "members": [{"member": "e⁻ + InH(NMe2)2 → InH(NMe2)⁻ + NMe2 (X = H)", "ωB97M-V": 0.83, "PBE0-D3(BJ)": 0.73, "r²SCAN-D4": 0.58, "B2GP-PLYP-D3(BJ)": 0.89, "CCSD(T)": 0.89}, {"member": "e⁻ + InMe(NMe2)2 → InMe(NMe2)⁻ + NMe2 (X = Me)", "ωB97M-V": 0.88, "PBE0-D3(BJ)": 0.78, "r²SCAN-D4": 0.61, "B2GP-PLYP-D3(BJ)": 0.9}, {"member": "e⁻ + InCl(NMe2)2 → InCl(NMe2)⁻ + NMe2 (X = Cl)", "ωB97M-V": -0.32, "PBE0-D3(BJ)": -0.41, "r²SCAN-D4": -0.57, "B2GP-PLYP-D3(BJ)": -0.32}, {"member": "e⁻ + In(NMe2)3 → In(NMe2)2⁻ + NMe2 (X = NMe2, dimethylamido)", "ωB97M-V": 0.32, "PBE0-D3(BJ)": 0.21, "r²SCAN-D4": 0.0, "B2GP-PLYP-D3(BJ)": 0.34}], "agreement": {"margin": 0.05, "all methods": {"on_each_member's_sign": {"agree": 3, "disagree": 0, "too_close_to_tell": 1}, "on_each_pair's_order": {"agree": 5, "disagree": 0, "too_close_to_tell": 1}}, "PBE0-D3(BJ) against ωB97M-V": {"on_each_member's_sign": {"agree": 4, "disagree": 0}, "on_each_pair's_order": {"agree": 5, "disagree": 0, "too_close_to_tell": 1}, "mean_difference": -0.1, "mean_absolute_difference_as_percent_of_the_mean_size": 17.0, "mean_absolute_difference_in_changes_between_members_as_percent_of_their_mean_size": 1.5}, "r²SCAN-D4 against ωB97M-V": {"on_each_member's_sign": {"agree": 3, "disagree": 0, "too_close_to_tell": 1}, "on_each_pair's_order": {"agree": 5, "disagree": 0, "too_close_to_tell": 1}, "mean_difference": -0.272, "mean_absolute_difference_as_percent_of_the_mean_size": 46.4, "mean_absolute_difference_in_changes_between_members_as_percent_of_their_mean_size": 5.6}, "B2GP-PLYP-D3(BJ) against ωB97M-V": {"on_each_member's_sign": {"agree": 4, "disagree": 0}, "on_each_pair's_order": {"agree": 5, "disagree": 0, "too_close_to_tell": 1}, "mean_difference": 0.025, "mean_absolute_difference_as_percent_of_the_mean_size": 4.3, "mean_absolute_difference_in_changes_between_members_as_percent_of_their_mean_size": 4.4}}}]}